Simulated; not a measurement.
{"formula": "BaFe2Se3", "space_group": "Pmc2_1", "property": "sound speeds, the Debye temperature, and rough estimates of the thermal conductivity", "method": {"name": "Christoffel's equation for sound, starting from the crystal as relaxed in PBE+D3", "program": "dft", "run_in": "PBE+D3", "by_quantity": ["Debye temperature, longitudinal speed of sound, transverse speed of sound: PBE+D3, from the elastic constants"], "in_general": "The elastic constants, from strained cells in the ground state's own method, give the speeds and the Debye temperature. Cahill's model gives the conductivity of a glass, and Slack's formula a rough one for the crystal, with no scattering calculated and the anharmonicity guessed from Poisson's ratio. In our test on 51 measured crystals, with r²SCAN's elastic constants, Slack's was typically off by a factor of 2.6, either way. The ground state's own program gives the stresses. Our own scripts fit the elastic constants to them, and apply the published formulas."}, "structure": {"cell": {"a": 5.322, "b": 9.017, "c": 11.798}, "sites": [["Ba", "2a", 0, 0.2261, 0], ["Ba", "2b", 0.5, 0.2723, 0.3693], ["Fe", "4c", 0.2594, 0.108, 0.6822], ["Fe", "4c", 0.2591, 0.3984, 0.6927], ["Se", "2a", 0, 0.0592, 0.2855], ["Se", "2a", 0, 0.262, 0.5655], ["Se", "2a", 0, 0.4792, 0.3266], ["Se", "2b", 0.5, 0.0159, 0.0412], ["Se", "2b", 0.5, 0.2449, 0.8257], ["Se", "2b", 0.5, 0.4292, 0.0832]], "relaxed_in": "PBE+D3", "starting_structure": "a measured one from the Crystallography Open Database"}, "values": {"longitudinal_sound_speed_of_a_polycrystal_in_km/s": 3.39, "shear_sound_speed_of_a_polycrystal_in_km/s": 1.88, "Debye_mean_of_the_sound_speeds_in_km/s": 2.07, "highest_sound_speed_in_any_direction_in_km/s": 3.95, "lowest_sound_speed_in_any_direction_in_km/s": 1.54, "acoustic_impedance_of_a_polycrystal_in_MRayl": 19.3, "Debye_temperature_from_the_elastic_constants_in_K": 215, "least_lattice_thermal_conductivity_at_300_K_by_Cahill's_model_in_W/(m_K)": 0.47, "lattice_thermal_conductivity_at_300_K_by_Slack's_formula_in_W/(m_K)": 1.1}, "notes_on_the_results": {"notes": ["Sound, from the elastic constants by the DFT code's PBE+D3: in a polycrystal 3.39 km/s lengthwise and 1.88 in shear, from a bulk modulus of 38.7 GPa, a shear modulus of 20.1 GPa and a density of 5.70 g/cm³. Its acoustic impedance is 19.3 MRayl.", "The three waves' speeds in km/s are 3.95, 2.16 and 1.92 along a; 3.20, 2.16 and 1.87 along b; 2.86, 1.92 and 1.87 along c. Over all directions they range from 1.54 to 3.95.", "Debye temperature: 215 K, from a mean speed of 2.07 km/s, which is over the single crystal's directions and weights the slowest waves most.", "Cahill's model gives 0.47 W/(m K) at 300 K for the conductivity that its lattice would have as a glass, which is roughly the least that it could have.", "Slack's formula gives 1.1 W/(m K) at 300 K, for 24 atoms in the primitive cell and a Grüneisen parameter of 1.65, which is only guessed from Poisson's ratio, 0.28. No scattering of phonons was calculated."]}, "run_times": {"this_calculation": ["PBE+D3 relaxation in a fixed cell for the elastic constants, 5 runs (48 atoms, 100 k-points, spin-polarised): from 13 min (3 steps) to 3.0 h (8 steps) on 16 vCPUs, summing to 7.6 h.", "PBE+D3 relaxation in a fixed cell for the elastic constants, 2 runs (48 atoms, 100 k-points, spin-polarised): 20 min (7 steps) and 32 min (6 steps) on 32 vCPUs (AMD EPYC).", "PBE+D3 single point for the elastic constants (48 atoms, 100 k-points, spin-polarised): 5.5 min on 16 vCPUs (AMD EPYC).", "Together these used 151 vCPU-hours."]}}